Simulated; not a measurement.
{"formula": "BaSr4Fe5O15", "space_group": "P4/mmm", "property": "band gap", "method": {"name": "HSE06, without phonons or spin–orbit coupling", "program": "dft", "known_error": "In our tests HSE06 and r²SCAN disagreed on which magnets are half-metals, as on Co₂MnSi and Co₂FeSi, and we have no test of one spin's gap against measurement."}, "notes": ["HSE06 exaggerates a metal's splitting of the spins, and can make a half-metal of one that really has no such gap, or no moments.", "The calculation keeps the crystal's symmetry, so it could miss a gap that needs orbitals or charges to order, or atoms to pair.", "The remaining notes are on the crystal's structure and ground state.", "r²SCAN+U can choose the wrong magnetic order, or give one to a crystal that really has none."], "caution": "The crystal's structure or ground state is in some doubt; see the notes after the results.", "values": {"band_gap_eV": 0.0, "gap_of_one_spin_eV": 1.79, "sizes_of_the_largest_moments_within_atomic_spheres_μB": {"Fe": 3.58}}, "structure": {"cell": {"a": 3.871, "c": 19.375}, "sites": [["Ba", "1a", 0, 0, 0], ["Sr", "2g", 0, 0, 0.203], ["Sr", "2g", 0, 0, 0.401], ["Fe", "1d", 0.5, 0.5, 0.5], ["Fe", "2h", 0.5, 0.5, 0.1034], ["Fe", "2h", 0.5, 0.5, 0.302], ["O", "1c", 0.5, 0.5, 0], ["O", "2e", 0, 0.5, 0.5], ["O", "2h", 0.5, 0.5, 0.2038], ["O", "2h", 0.5, 0.5, 0.4011], ["O", "4i", 0, 0.5, 0.1057], ["O", "4i", 0, 0.5, 0.3025]], "relaxed_in": "r²SCAN+U (U = 2.5 eV on Fe)", "starting_structure": "a calculated one from the Materials Project"}, "ground_state": {"method": "r²SCAN+U", "program": "dft", "energy_above_hull_meV_per_atom": 11, "band_gap_eV": 0.0, "magnetic_order": "ferromagnetic"}, "notes_on_the_results": {"notes": ["It is a half-metal in HSE06: the minority spin has a gap of 1.79 eV, with the Fermi level about 0.5 eV above the gap's lower edge.", "In r²SCAN+U it is a half-metal too.", "The remaining notes are on the crystal's structure and ground state.", "The Fe ions lie on a symmetry axis and, by a rough count from the net moment, may have their d level partly filled, and no run started from a Jahn–Teller distortion that alternates from ion to ion. So r²SCAN+U could have missed a gap that needs such a distortion, or an order of the orbitals or charges.", "The crystal comes out as a metal with its U, which suits insulators: a U favours moments, and an order of charges or orbitals that would open a gap can be missed."]}, "run_times": {"this_property": ["HSE06 single point with band energies, 2 runs (25 atoms, 50 k-points, bands at 8 k-points, spin-polarised): 76 to 93 s each on 16 vCPUs (AMD EPYC).", "PBEsol+U single point, 6 runs (25 atoms, 16 k-points, spin-polarised): 13 to 19 s each on 4 vCPUs (AMD EPYC), summing to 93 s.", "PBEsol+U search for the lowest filling of the orbitals (25 atoms, 16 k-points, spin-polarised, light settings): 4.0 min on 4 vCPUs (AMD EPYC).", "Together these used 67 vCPU-minutes."]}}